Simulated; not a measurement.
{"formula": "EuAuSb", "space_group": "P6_3/mmc", "property": "relaxed structure and ground state", "method": {"name": "PBE", "program": "dft", "in_general": "The crystal is relaxed with density functional theory in a plane-wave PAW code, using PBE, a GGA functional, with spin. DFT starts from a learned potential's guess (PET-MAD or PET-OMat) where that lies near the starting structure, and from the starting structure too where the guess goes far. A few collinear magnetic orders are tried wherever a moment survives, and the relaxation keeps the starting symmetry unless such an order lowers it. All this is at 0 K, for perfectly ordered crystals, without zero-point energy, spin–orbit coupling, a Hubbard U or long-range dispersion forces."}, "caution": "Some of these results are doubtful; see the notes after them.", "values": {"volume_Å3_per_atom": 27.12, "density_g_per_cm3": 9.61, "formation_energy_eV_per_atom": -0.873, "band_gap_eV": 0.0, "magnetic_order": "ferromagnetic", "net_spin_moment_μB_per_formula_unit": 6.99, "largest_atomic_spin_moment_μB": 6.85}, "structure": {"cell": {"a": 4.741, "c": 8.361}, "sites": [["Eu", "2a", 0, 0, 0], ["Au", "2c", "1/3", "2/3", 0.25], ["Sb", "2d", "1/3", "2/3", 0.75]], "relaxed_in": "PBE", "starting_structure": "a measured one from the Crystallography Open Database", "before_relaxation": {"space_group": "P6_3/mmc", "cell": {"a": 4.669, "c": 8.486}, "sites": [["Eu", "2a", 0, 0, 0], ["Au", "2c", "1/3", "2/3", 0.25], ["Sb", "2d", "1/3", "2/3", 0.75]]}}, "measured": ["Measured at an unlisted temperature: a = 4.669 Å and c = 8.486 Å (Zeitschrift für Naturforschung B 36, 1193, 1981; COD 7209387). The relaxed volume is 1.6% larger."], "notes_on_the_results": {"notes": ["Relaxed EuAuSb: space group P6_3/mmc, 6 atoms in the primitive cell, 27.12 Å³ per atom, 9.61 g/cm³", "Neighbours: Eu has 6 Au at 3.44 Å and 6 Sb at 3.44 Å. Au has 3 Sb at 2.74 Å and 6 Eu at 3.44 Å. Sb has 3 Au at 2.74 Å and 6 Eu at 3.44 Å.", "Formation energy: −0.873 eV per atom, from bcc Eu (space group Im-3m, antiferromagnetic in PBE), fcc Au (space group Fm-3m) and rhombohedral Sb (space group R-3m).", "Magnetism: ferromagnetic, with a net moment of 6.99 μB per formula unit (μ₀M = 1.001 T). The moments within atomic spheres, whose radii are about 0.4 of each atom's shortest bond and so grow with it, are Eu 6.85 μB.", "This is the lowest state found from seven collinear starts. On the structure relaxed from parallel spins, rougher runs with fewer k-points give the states these energies in meV per Eu, by the share of Eu–Eu pairs that are opposed: parallel, 0; half at 4.18 Å and none at 4.74 Å, +8.2; none at 4.18 Å and 2/3 at 4.74 Å, +12.0; half at 4.18 Å and 1/3 at 4.74 Å, +12.4; all at 4.18 Å and none at 4.74 Å, +14.1. With the full k-points, and relaxed only where that promised a gain, the best other state of short period lies 10.5 meV per Eu higher. An order that turns over less often, as with two layers up and two down, or unevenly, as with one spin in four, lies closer to parallel spins, at +7.2 meV per Eu with the full k-points, but isn't counted as the best other state. The list leaves out further states, from +14.2 up.", "Band gap (PBE): none, as the valence and conduction bands overlap, by at least 0.67 eV. The density of states at the Fermi level, averaged over about 0.1 eV, is 0.22 per eV per atom. Its spin polarisation is 87%, in favour of the majority spin. But PBE puts europium's filled 4f states too high, which often closes a gap, and makes what is said of the two spins unreliable. The electrons here nearly fill whole bands, so the real crystal may well be a semiconductor."], "on_the_method": {"caveats": ["The density of states at the Fermi level, averaged over about 0.1 eV, is 0.22 per eV per atom. Its spin polarisation is 87%, in favour of the majority spin. But PBE puts europium's filled 4f states too high, which often closes a gap, and makes what is said of the two spins unreliable."]}}, "run_times": {"this_calculation": ["PBE single point, 11 runs (spin-polarised): from 6 s (6 atoms, 75 k-points) to 51 s (12 atoms, 324 k-points) on 4 vCPUs (AMD EPYC), summing to 3.4 min.", "PBE single point, 3 runs (spin-polarised): from 18 s (12 atoms, 256 k-points, light settings) to 28 s (24 atoms, 96 k-points, light settings) on 16 vCPUs (AMD EPYC), summing to 66 s.", "PBE relaxation (6 atoms, 320 k-points, spin-polarised, 3 steps): 14 s on 4 vCPUs (AMD EPYC).", "PBE single point with band energies, 3 runs (6 atoms, 648 k-points, spin-polarised): from 17 s (bands at 21 k-points) to 34 s (bands at 128 k-points) on 4 vCPUs (AMD EPYC), summing to 71 s.", "PBE single point with band energies (6 atoms, 648 k-points, bands at 373 k-points, spin-polarised): 13 s on 16 vCPUs (AMD EPYC).", "Together these used 40 vCPU-minutes."]}}